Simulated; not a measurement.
{"formula": "RbDy(SO4)2", "space_group": "Pnna", "property": "elastic stiffness", "method": {"name": "r²SCAN, from the stresses under strains of about 1% with the atoms relaxed, at 0 K", "program": "our DFT code", "known_error": "In our tests of r²SCAN on semiconductors and insulators without moments, the bulk modulus was typically 6% from the measured one (167 crystals), and the shear modulus 4%, mostly too high (57)."}, "notes": ["The constants are the independent ones, in Voigt's notation, with x along a and y in the plane of a and b.", "The first three moduli are a polycrystal's, as Hill's means of Reuss's and Voigt's bounds, and they give the sound speeds and the Debye temperature. The hydrostatic bulk modulus is a single crystal's, in the limit of zero pressure. The minimum conductivity is Cahill's estimate of what vibrations alone would carry in the same solid fully disordered, at high temperature, and isn't the crystal's.", "An elastically stable crystal can still have unstable vibrations.", "With 4f held in the core, any softening from those electrons' order or their response to a strain is left out. In our tests on 19 such crystals of trivalent lanthanides, eight of them elements, the bulk modulus was typically 4% from the measured one.", "The remaining notes are on the crystal's structure and ground state.", "Dy is calculated as trivalent, with its 4f electrons held in the core, so their moment and levels are left out. Its PAW file is pslibrary's, regenerated with an added f projector that was set by agreement with VASP.", "The gap in r²SCAN is usually too narrow, but the 4f levels that are left out, above all Pr's and Tb's, can really lie inside a wide gap, and make the real one narrower still."], "caution": "The crystal's structure or ground state is in some doubt; see the notes after the results.", "values": {"bulk_modulus_GPa": 39.8, "shear_modulus_GPa": 23.7, "young_modulus_GPa": 59.3, "poisson_ratio": 0.25, "elastically_stable": true, "elastic_constants_GPa": {"C11": 92.8, "C12": 18.4, "C13": 32.6, "C22": 44.1, "C23": 19.6, "C33": 119, "C44": 15.3, "C55": 44.6, "C66": 12.7}, "density_g_per_cm3": 4.43, "hydrostatic_bulk_modulus_GPa": 35.6, "bulk_modulus_bounds_GPa": [35.6, 44.1], "shear_modulus_bounds_GPa": [20.5, 26.9], "universal_anisotropy_index": 1.8, "bulk_over_shear_modulus": 1.68, "young_moduli_along_x_y_z_GPa": [79.7, 38.8, 103], "linear_compressibilities_along_x_y_z_per_TPa": [5.77, 18.6, 3.77], "longitudinal_sound_speed_km_per_s": 4.01, "transverse_sound_speed_km_per_s": 2.31, "mean_sound_speed_km_per_s": 2.57, "debye_temperature_K": 319, "minimum_lattice_thermal_conductivity_W_per_m_K": 0.84}, "structure": {"cell": {"a": 9.452, "b": 13.152, "c": 5.303}, "sites": [["Rb", "4d", 0.0778, 0.25, 0.25], ["Dy", "4c", 0.25, 0, 0.6722], ["S", "8e", 0.086, 0.5845, 0.2645], ["O", "8e", 0.0655, 0.1124, 0.7819], ["O", "8e", 0.1011, 0.0234, 0.3125], ["O", "8e", 0.153, 0.6017, 0.5126], ["O", "8e", 0.1572, 0.6446, 0.0641]], "relaxed_in": "r²SCAN", "starting_structure": "a calculated one from the Materials Project"}, "ground_state": {"method": "r²SCAN", "program": "our DFT code", "energy_above_hull_meV_per_atom": 0, "magnetic_order_without_4f_moments": "none"}, "notes_on_the_results": {"notes": ["The remaining notes are on the crystal's structure and ground state.", "Learned potentials relaxed some other structures of this formula and put them higher, and DFT didn't calculate them, so one may still be lower."]}, "run_times": {"this_property": ["Our DFT code, r²SCAN relaxation in a fixed cell for the elastic constants, 7 runs (48 atoms, 36 k-points): from 37 s (2 steps) to 1.8 min (6 steps) on 16 vCPUs (Intel Xeon), summing to 9.2 min."]}}